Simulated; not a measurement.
{"property": "capture of carriers at a defect's level", "host": "β-Si₃N₄", "formula": "Si3N4", "space_group": "P6_3/m", "defect": "Al on a site of Si next to Si on a site of N", "symbol": "Al_Si–Si_N", "level": "(-1/-2)", "lies_on": "site 2 of N's 2 kinds (3 Si at a mean 1.74 Å in the crystal)", "series": ["Capture at the levels of Al_Si–Si_N in β-Si₃N₄", "Capture at the (-1/-2) level of Al_Si in β-Si₃N₄, alone and with a neighbouring defect", "Capture at the (-1/-2) level of Si_N in β-Si₃N₄, alone and with a neighbouring defect"], "method": "Every value is calculated by DFT, and not measured, in our plane-wave PAW DFT code. Each is under its method's name: the screened hybrid HSE06; DD-r²SCAN, which is r²SCAN with a share of 1/ε∞ = 0.248 of unscreened exact exchange; the middle-range hybrid HISS; or plain r²SCAN, whose gap is too narrow. The cell has 168 sites, on r²SCAN's lattice, with one mean-value k-point and smooth cutoffs centred on 480 eV (HSE06 and HISS) and 510 eV (DD-r²SCAN and r²SCAN). Each charge's start came from a search of many sites, shapes and spins in r²SCAN and HSE06, on an earlier build. HSE06 relaxed those starts. To find two states that a downhill path joins, one charge's structure is then given the other charge and relaxed. Each method relaxed both states at those spins, and followed each along the line through the minima, with closed shells kept unpolarised. Lower electronic states were searched for at both minima's structures, and not at the other points. The points take a looser SCF tolerance than the default, which moved a test's energy by under 0.2 meV. Where the carrier leaves its orbital on the defect, the difference of the two curves is extended as a straight line. Levels have Kumagai and Oba's correction (Phys. Rev. B 89, 195205), and count from that method's own band edges. The ions beyond the cell are added, as a second vibration that a point charge displaces, to the relaxation energies, Huang–Rhys factors, light, barriers and cross-sections. Cross-sections follow Alkauskas, Yan and Van de Walle (Phys. Rev. B 90, 075202), on each method's anharmonic curves. All take HSE06's electron–phonon coupling with the bands within 26 meV of the edge, uncorrected for the cell's charge, and a point charge's Sommerfeld factor at HSE06's harmonic mean mass. That analysis is by our own code. There is no spin–orbit coupling, dispersion term, vibrational entropy or narrowing of the gap by vibrations.", "lab_check": {"result": "This kind missed most of the marks that were set before it was compared with measurements. Only its levels passed. The figures are HSE06's, mostly for Si, Ge and GaN, and no gate oxide or silicon nitride was checked.", "levels": "Passed in HSE06 and DD-r²SCAN, and missed in the other two. 55 of 57 were found, and missed by 0.13 eV on average (10% of the gap), and by up to 0.67. DD-r²SCAN's missed by 0.13, HISS's by 0.18 and r²SCAN's by 0.28. Differences within a host missed by 0.14 eV, which is 90% of their mean size, though those over 0.2 eV had the right sign in 93% of pairs. The only three in oxides (Ga₂O₃ and ZnO) were all about 0.4 eV too shallow (34 to 71% of their depth). HSE06's gaps of GaN and AlN are 8% too narrow, and the other hybrids' 5 to 16% too wide. Oxides' gaps may be further off.", "relaxation_energies": "Missed. 20 were too large by 0.17 eV on average (53% of the measured mean), as an offset and not a factor, and the other hybrids' were larger still. In GaN about 0.07 eV of that comes from how the measured ones are defined. Changes within a host were good to 28%, and those over 0.1 eV had the right sign in 96% of pairs. Ten phonon energies were 37% too low, largely as they leave out the ions beyond the cell.", "light": "Missed. All 16 energies were too low, by 0.45 eV on average (17%; DD-r²SCAN's missed by 12% and HISS's by 11%) and by up to 1.3 in ZnO, though changes over 0.2 eV within a host all had the right sign. Ten widths in GaN were within 11% on average, but their order was unreliable.", "cross_sections": "Missed badly. 30 of 44 got a value. The 16 that release under three times their relaxation energy were off by a median factor of 10, and by up to 10⁵. The other 14 were off by a median factor of about 6,000, and by up to 10¹⁰ or more, nearly all too low, as were all 7 at attractive centres.", "barriers": "Missed. The cross-sections' own had a value for only 11, which missed by 0.02 eV on average, or as much as their size. Of the 16 classical barriers on the curves, 8 were under 0.1 eV, and the rest were 0.12 to 2.3 eV. So a high barrier or a small cross-section here doesn't show that the real capture is slow."}, "known_error": "A random sample, of 69 levels of 25 defects, was repeated in HSE06 in a cell about twice as large, at one k-point. In gaps over 2 eV the levels moved by 0.3% of the gap on average, the relaxation energies by 1.5% of their mean and the barriers by 5% of theirs. In narrower gaps those were 1.3%, 7% and 27%, the last mostly in a few cases. Cross-sections typically moved under twofold, but at worst by over 10⁵ (in Ge). By the later, fuller set of those repeats, about one in nine distances between the minima, and one in seven Huang–Rhys factors, moved by 10% or more. Searching 26 crossings in all coordinates changed their barriers by about 20% of their mean, and lowered 5 by over 0.1 eV. In a small cell, VASP's HSE06 repeated 172 sums of the two relaxation energies to 0.3% of their mean in the wider gaps, and to 0.5% in the narrower. In one more it ended in another electronic state, and was 55% higher. A barrier that rests on an extended curve is rough. Searching 61 defects again, with three times the random moves, found a lower state at 7 of their 183 stable charges (4%).", "definitions": "Q is the mass-weighted distance along the straight line from the higher charge's minimum (x = 0) to the lower's (x = 1). A charge's relaxation energy is its energy at the other's structure above its own minimum. Its phonon energy is from the cell's curvature along Q about that minimum, and its Huang–Rhys factor counts the phonons in its relaxation. A barrier on the curves is the least classical energy at which the two states meet, with the carrier at its band's edge. Tunnelling or a crossing off the line can make a real activation energy far lower, and a repulsive centre's field adds to it. Marcus's is (released − λ)²/4λ, for the mean relaxation energy λ, where the two are within twofold. A capture is inverted if it releases more than the final charge's relaxation energy. Light's energies are vertical ones, between the level and that band's edge. They're given where they lie in the gap and both charges keep the carrier on the defect, and don't show that it glows. A width is at half height, for a Gaussian. It takes one vibration along the line for all those in the cell, and so is narrower than they would give wherever soft and stiff ones both take part. A cross-section is for direct capture by many phonons alone, into one final structure, and is the coefficient over √(3kT/m), with the density-of-states mass. It leaves out capture through excited or hydrogen-like states, other vibrations, Auger capture and light, so a real one can be far larger. The carrier is taken to be in its band, though many oxides trap holes by themselves. A host's atom between the sites, with an empty site beside it, has sometimes just swung aside by about 1 Å, with its bonds whole. A small v is a vacancy.", "notes_with_values_in_HSE06_unless_they_name_another_method": ["Some of these results are doubtful; see the notes after them."], "band_gap_eV": {"HSE06": 5.77, "DD-r²SCAN": 6.95, "HISS": 6.62, "r²SCAN": 4.99}, "level_above_valence_band_eV": {"HSE06": 3.45, "DD-r²SCAN": 4.09, "HISS": 4.08, "r²SCAN": 2.87}, "distance_between_the_minima_u½Å": {"HSE06": 2.35, "DD-r²SCAN": 2.33, "HISS": 3.83, "r²SCAN": 2.41}, "longest_move_of_an_atom_Å": {"HSE06": 0.32, "DD-r²SCAN": 0.31, "HISS": 0.57, "r²SCAN": 0.32}, "part_of_each_relaxation_energy_from_ions_beyond_the_cell_eV": 0.21, "states": [{"charge": -1, "net_spin_μB": 1, "structure_in_HSE06": "One Si lies between the sites, with 2 Si at 2.20 Å, 1 Al at 2.40 Å and 4 N at 2.76 to 2.82 Å. One Al lies 0.72 Å from a 4-fold site of Si, with 4 N at 1.78 to 2.25 Å and 1 Si at 2.40 Å. A 3-fold site of N is empty, 1.10 Å from the Si and 2.45 Å from the Al. Those two atoms are 2.40 Å apart.", "relaxation_energy_eV": {"HSE06": 1.0, "DD-r²SCAN": 1.03, "HISS": 1.06, "r²SCAN": 0.98}, "phonon_energy_meV": {"HSE06": 36, "DD-r²SCAN": 37, "HISS": 26, "r²SCAN": 35}, "Huang_Rhys_factor": {"HSE06": 24.0, "DD-r²SCAN": 24.0, "HISS": 35.0, "r²SCAN": 24.0}}, {"charge": -2, "net_spin_μB": 0, "structure_in_HSE06": "One Si lies between the sites, with 3 Si at 2.17 to 2.64 Å and 1 Al at 2.25 Å. One Al lies 0.40 Å from a 4-fold site of Si, with 3 N at 1.80 to 1.87 Å and 1 Si at 2.25 Å. A 3-fold site of N is empty, 1.14 Å from the Si and 2.13 Å from the Al. Those two atoms are 2.25 Å apart.", "relaxation_energy_eV": {"HSE06": 1.01, "DD-r²SCAN": 1.02, "HISS": 1.11, "r²SCAN": 1.0}, "phonon_energy_meV": {"HSE06": 38, "DD-r²SCAN": 39, "HISS": 26, "r²SCAN": 37}, "Huang_Rhys_factor": {"HSE06": 23.0, "DD-r²SCAN": 23.0, "HISS": 37.0, "r²SCAN": 23.0}}], "electron_capture": {"reaction": "Al_Si–Si_N(-1) + e⁻ → Al_Si–Si_N(-2)", "centre": "repulsive", "energy_released_eV": {"HSE06": 2.32, "DD-r²SCAN": 2.86, "HISS": 2.54, "r²SCAN": 2.12}, "Marcus's_barrier_eV": {"HSE06": 0.43, "DD-r²SCAN": 0.82, "HISS": 0.49, "r²SCAN": 0.32}, "emitted_light_eV": {"HSE06": 1.31, "DD-r²SCAN": 1.84, "HISS": 1.43, "r²SCAN": 1.12}, "its_width_at_0_K_eV": {"HSE06": 0.53, "DD-r²SCAN": 0.54, "HISS": 0.49, "r²SCAN": 0.52}, "absorbed_light_that_frees_the_carrier_eV": {"HSE06": 3.32, "DD-r²SCAN": 3.9, "HISS": 3.6, "r²SCAN": 3.1}, "doubts_on_the_cross_section": "With the coupling at Al_Si–Si_N(-1) instead, HSE06 gives 1.8e-22 cm².", "direct_multiphonon_cross_section_at_300_K_cm²": {"HSE06": 2.2e-20, "DD-r²SCAN": 1.5e-23, "r²SCAN": 1.9e-19}, "its_range_among_the_hybrids_in_decades": 3.2, "in_HSE06": {"coupling_eV_per_u½Å": 0.11, "coupling_taken_at": "Al_Si–Si_N(-2)", "Sommerfeld_factor_at_300_K": 0.0019, "coefficient_at_300_K_cm³_per_s": 3e-13, "cross_section_cm²": {"150 K": 1.3e-21, "450 K": 1.4e-19}, "its_activation_energy_near_300_K_eV": 0.11}}, "hole_capture": {"reaction": "Al_Si–Si_N(-2) + h⁺ → Al_Si–Si_N(-1)", "centre": "attractive", "energy_released_eV": {"HSE06": 3.45, "DD-r²SCAN": 4.09, "HISS": 4.08, "r²SCAN": 2.87}, "barrier_rests_on_an_extended_curve_in": "DD-r²SCAN, HISS and r²SCAN", "barrier_on_the_curves_eV": {"DD-r²SCAN": "over 2.5", "HISS": "over 2.5"}, "Marcus's_barrier_eV": {"HSE06": 1.49, "DD-r²SCAN": 2.28, "HISS": 2.07, "r²SCAN": 0.88}, "emitted_light_eV": {"HSE06": 2.45, "DD-r²SCAN": 3.06, "HISS": 3.02, "r²SCAN": 1.88}, "its_width_at_0_K_eV": {"HSE06": 0.54, "DD-r²SCAN": 0.55, "HISS": 0.46, "r²SCAN": 0.53}, "absorbed_light_that_frees_the_carrier_eV": {"HSE06": 4.46, "DD-r²SCAN": 5.11, "HISS": 5.19, "r²SCAN": 3.87}, "doubts_on_the_cross_section": "In HSE06 the capture releases over three times its relaxation energy, where one vibration gives far too little, and other routes usually take over. An attractive centre often captures much faster through its hydrogen-like states.", "direct_multiphonon_cross_section_at_300_K_cm²": {"HSE06": "under 1e-24", "DD-r²SCAN": "under 1e-24", "r²SCAN": 2.2e-21}, "in_HSE06": {"coupling_eV_per_u½Å": 0.012, "coupling_taken_at": "Al_Si–Si_N(-1)", "Sommerfeld_factor_at_300_K": 41.0}}, "agreement_between_methods": {"the_level_lies": {"in the gap's upper half": "HSE06, DD-r²SCAN, HISS and r²SCAN"}, "the_lower_barrier_on_the_curves_is": {"the electron's": "HSE06, DD-r²SCAN, HISS and r²SCAN"}, "the_electron's_capture_is": {"inverted": "HSE06, DD-r²SCAN, HISS and r²SCAN"}, "the_hole's_capture_is": {"inverted": "HSE06, DD-r²SCAN, HISS and r²SCAN"}, "range_of_λ_among_the_hybrids_as_percent_of_its_mean": 8}, "atoms_in_HSE06": {"orbital_that_takes_the_carrier": "By Löwdin's projections at x = 0.5 and one k-point, which can make like atoms differ, it has 48% on Si1 (mostly p), 12% on Al1 (mostly p), 6% on N6 (mostly p), 6% on N5 (mostly p), 5% on N3 (mostly p) and 5% on N2 (mostly p), and 2% on the half of the atoms that is furthest from the defect.", "bonds_and_near_distances_that_change_most_Å_from_-1_to_-2": ["N4–Al1 2.249 → 2.696", "Si1–Al1 2.400 → 2.247", "Si5–N7 1.735 → 1.799", "Si4–N4 1.797 → 1.759", "Si2–Si1 2.205 → 2.169", "Si3–Si1 2.205 → 2.169"], "columns": "atom | place at x = 0, in Å from the defect's middle | move to x = 1, in Å | moments at x = 0 and 1, in μB | Bader charges likewise", "nearest_atoms": ["Si1 | 0.65 0.67 0.00 | 0.06 0.13 0.00 | 0.39 0.00 | 0.45 -0.05", "Al1 | -0.23 -1.56 0.00 | 0.00 0.32 0.00 | 0.14 0.00 | 2.45 2.42", "N1 | -2.01 -1.63 -0.01 | 0.02 0.00 0.00 | 0.03 0.00 | -2.42 -2.42", "Si2 | -0.42 1.84 -1.53 | 0.03 0.03 0.00 | 0.04 0.00 | 1.80 1.77", "Si3 | -0.42 1.84 1.54 | 0.03 0.03 0.00 | 0.04 0.00 | 1.80 1.77", "N2 | 0.61 -1.55 -1.64 | -0.03 -0.05 -0.01 | 0.06 0.00 | -2.38 -2.40", "N3 | 0.61 -1.55 1.64 | -0.03 -0.05 0.01 | 0.06 0.00 | -2.38 -2.40", "N4 | -0.43 -3.80 0.00 | -0.03 -0.13 0.00 | 0.00 0.00 | -2.42 -2.40", "Si4 | -2.16 -3.30 -0.01 | 0.05 0.00 0.00 | 0.01 0.00 | 3.18 3.19", "N5 | 0.89 3.04 1.51 | -0.04 0.09 0.07 | 0.05 0.00 | -2.38 -2.40", "N6 | 0.89 3.04 -1.51 | -0.04 0.09 -0.07 | 0.05 0.00 | -2.38 -2.40", "Si5 | 1.70 3.39 0.00 | -0.06 -0.12 0.00 | 0.03 0.00 | 3.17 3.08", "N7 | 1.96 5.10 0.00 | -0.01 -0.07 0.00 | 0.00 0.00 | -2.40 -2.38"]}, "curves_in_HSE06": {"columns": "x | Q in u½Å | the cell's energy in eV above its own minimum, of Al_Si–Si_N(-1) | of Al_Si–Si_N(-2). Brackets mark a point that the curve leaves out, as one charge's electrons are changing their state there or before it, and a dash one that wasn't obtained.", "points": ["-1.36 | -3.18 | 2.687 | 5.137", "-1.09 | -2.55 | 1.472 | 3.675", "-0.78 | -1.84 | 0.657 | 2.527", "-0.42 | -0.98 | 0.164 | 1.569", "0.00 | 0.00 | 0.000 | 0.804", "0.25 | 0.59 | 0.051 | 0.468", "0.50 | 1.17 | 0.199 | 0.217", "0.75 | 1.76 | 0.444 | 0.057", "1.00 | 2.35 | 0.793 | 0.000", "1.40 | 3.28 | 1.583 | 0.163", "1.75 | 4.11 | 2.564 | 0.623", "2.10 | 4.93 | 3.803 | 1.418", "2.46 | 5.77 | (5.325) | 2.617"]}, "host_crystal": {"primitive_cell_Å": ["0.0000 0.0000 -2.9061", "3.8027 -6.5865 0.0000", "-7.6055 0.0000 0.0000"], "supercell_matrix": [[0, 2, 1], [0, 1, -1], [-4, -1, 0]], "nearest_image_Å": 13.2, "means_over_directions_in_r²SCAN": {"optical_permittivity": 4.02, "static_permittivity": 7.75, "mean_longitudinal_optical_phonon_meV": 130}, "masses_of_one_band_and_valley_in_HSE06": {"electron": {"density_of_states": 0.71, "harmonic_mean": 0.47}, "hole": {"density_of_states": 1.0, "harmonic_mean": 0.96}}}, "notes_on_the_results": {"notes_with_values_in_HSE06_unless_they_name_another_method": ["Al_Si–Si_N(-1) is never the lowest charge (a negative U), by at least 0.26 eV: 0 and -2 are equal at 3.71 eV from the valence band's edge, though their lowest states and its own aren't all on one kind of site.", "In the search for starts this pair at -1 and -2 lay above its separated parts at every Fermi level, so there it isn't bound, and would last only while they can't move.", "In HISS an atom ended over 0.25 Å from its start, so the values are for another structure than HSE06's."]}, "run_times": ["HSE06 relaxation and search for lower electronic states in our DFT code, 3 runs (168 atoms): 19 to 24 s each on one H100.", "HSE06 in our DFT code: both charges' relaxations, the points of both curves, and the searches for lower electronic states (168 atoms): 131 s on one H100.", "HSE06 relaxation of the perfect supercell, and band edges in the primitive cell, in our DFT code (168 atoms): 27 s on one H200.", "HSE06 electron–phonon couplings with the band edges in our DFT code (168 atoms): 95 s on one H100.", "DD-r²SCAN in our DFT code: both charges' relaxations, the points of both curves, and the searches for lower electronic states (168 atoms): 230 s on one H100.", "DD-r²SCAN relaxation of the perfect supercell, and band edges in the primitive cell, in our DFT code (168 atoms): 17 s on one H200.", "HISS in our DFT code: both charges' relaxations, the points of both curves, and the searches for lower electronic states (168 atoms): 228 s on one H100.", "HISS relaxation of the perfect supercell, and band edges in the primitive cell, in our DFT code (168 atoms): 37 s on one H200.", "r²SCAN in our DFT code: both charges' relaxations, the points of both curves, and the searches for lower electronic states (168 atoms): 518 s on 32 vCPUs (AMD EPYC 9755).", "r²SCAN relaxation of the perfect supercell, and band edges in the primitive cell, in our DFT code (168 atoms): 12 s on 32 vCPUs (AMD EPYC)."]}